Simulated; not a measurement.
{"formula": "Hg2TeBr3", "space_group": "P2_1/c", "property": "one free layer's structure and bands, and the energy to peel it off the crystal", "method": {"name": "r²SCAN+rVV10, with HSE06 for the gap that is marked so", "program": "dft", "known_error": "In our tests its exfoliation energies lay within the wide scatter of measurements for three crystals and 35% under the one measurement for a fourth, the gaps of 11 monolayers were on average a fifth narrower than tunnelling spectra give on a substrate (which itself narrows them), and the ionisation energies of three dichalcogenides were within 0.15 eV of the usual values on a substrate, so that with the narrow gaps their affinities came out 0.4 to 0.6 eV too large, while wide-gap BN's ionisation energy was 1.5 eV too small. Those tests were all without HSE06."}, "notes": ["Energies are for each Å² that the layer has in the crystal.", "X lies along the layer's a, and Y along its b.", "Here k is in the reciprocal vectors of the layer's cell.", "The layer's other figures leave out spin–orbit coupling.", "The layer was relaxed with about 14 Å of vacuum between its images, keeping its symmetry, and wasn't tested for distortions or unstable vibrations. Its cell is converged to about 0.3% by its stress, with any steps made between relaxations in fixed cells.", "The space group and the ground state are the bulk crystal's, as are the sizes of the errors in the later notes, though their warnings about the method hold for the layer too.", "The remaining notes are on the crystal's structure and ground state.", "The gap of a halide in r²SCAN+rVV10 is typically 25 to 35% too narrow, by our tests."], "caution": "Some of these results are doubtful; see the notes after them.", "values": {"exfoliation_energy_meV_per_Å2": null, "exfoliation_energy_without_relaxing_the_layer_meV_per_Å2": 27.4, "layer_band_gap_eV": null, "layer_spacing_in_the_crystal_Å": 5.57, "shortest_contact_between_layers_Å": 3.07}, "structure": {"free_layer": {"layer_group_in_its_standard_setting": "p2_1/b11", "cell": {"a": 9.937, "b": 12.699, "gamma": 90.0}, "columns": ["element", "x", "y", "height_Å"], "atoms": [["Hg", 0.0103, 0.7345, -0.623], ["Hg", 0.4897, 0.2345, -0.623], ["Hg", 0.1937, 0.0072, -0.557], ["Hg", 0.3063, 0.5072, -0.557], ["Hg", 0.6937, 0.4928, 0.557], ["Hg", 0.8064, 0.9928, 0.557], ["Hg", 0.5103, 0.7655, 0.623], ["Hg", 0.9897, 0.2655, 0.623], ["Te", 0.5851, 0.9357, -0.807], ["Te", 0.9149, 0.4357, -0.807], ["Te", 0.0851, 0.5643, 0.807], ["Te", 0.4149, 0.0643, 0.807], ["Br", 0.6797, 0.2855, -2.182], ["Br", 0.8203, 0.7855, -2.182], ["Br", 0.2322, 0.8255, -1.882], ["Br", 0.2678, 0.3255, -1.882], ["Br", 0.5196, 0.6008, -1.475], ["Br", 0.9804, 0.1008, -1.475], ["Br", 0.0196, 0.8992, 1.475], ["Br", 0.4804, 0.3992, 1.475], ["Br", 0.7322, 0.6745, 1.882], ["Br", 0.7678, 0.1745, 1.882], ["Br", 0.1797, 0.2145, 2.182], ["Br", 0.3203, 0.7145, 2.182]], "relaxed_in": "r²SCAN+rVV10"}, "bulk_crystal": {"cell": {"a": 7.517, "b": 10.004, "c": 11.576, "beta": 122.09}, "sites": [["Hg", "4e", -0.0381, 0.1884, 0.0274], ["Hg", "4e", 0.4683, 0.065, 0.6542], ["Te", "4e", 0.0891, 0.0632, 0.6273], ["Br", "4e", 0.2356, 0.7438, 0.7632], ["Br", "4e", 0.2656, 0.021, 0.0142], ["Br", "4e", 0.3488, 0.1539, 0.3675]], "relaxed_in": "r²SCAN+rVV10", "starting_structure": "a calculated one from the Materials Project"}}, "ground_state": {"method": "r²SCAN+rVV10", "program": "dft", "energy_above_hull_meV_per_atom": 0, "magnetic_order": "none"}, "notes_on_the_results": {"notes": ["As the free layer relaxes it breaks or forms bonds (Br–Hg goes from 2.58 to 3.00 Å), so it's no longer the crystal's layer. So the relaxed layer's figures are unreliable, and none is given as a value. Its structure is given as its runs left it.", "The layer changes its shape when it's freed, with atoms moving by up to 1.1 Å.", "The layer's gap comes out indirect, with its valence top at a point 0.7 of the way from Γ to Y and its conduction bottom at a point near k = (0.17, 0.25), but by under 0.1 eV, too little for the method to settle.", "In HSE06, by the DFT code, at the same positions and without spin–orbit coupling, the layer's gap is 3.33 eV, direct or nearly so. The crystal's gap in HSE06 is 2.68 eV.", "In the DFT code's r²SCAN+rVV10, the layer's gap is 2.66 eV with spin–orbit coupling and 2.73 eV without.", "The shortest contact between the crystal's layers is Hg–Br, which may be partly a chemical bond, unlike those in the van der Waals crystals of our tests.", "The remaining notes are on the crystal's structure and ground state.", "The crystal's relaxation moved far from the starting structure."]}, "run_times": {"this_property": ["r²SCAN+rVV10 single point, 20 runs (24 atoms): from 6 s (30 k-points) to 27 s (6 k-points, cell with vacuum) on 16 vCPUs, summing to 4.0 min.", "r²SCAN+rVV10 single point (24 atoms, 4 k-points, cell with vacuum): 84 s on 4 vCPUs (Intel Xeon).", "r²SCAN+rVV10 relaxation in a fixed cell, 6 runs (24 atoms, 6 k-points, cell with vacuum): from 33 s (5 steps) to 74 s (12 steps) on 16 vCPUs (Intel Xeon), summing to 4.8 min.", "r²SCAN+rVV10 single point with band energies, 6 runs (24 atoms, cell with vacuum): from 32 s (4 k-points, bands at 10 k-points) to 83 s (4 k-points, bands at 28 k-points) on 16 vCPUs (Intel Xeon), summing to 5.6 min.", "HSE06 single point with band energies, 2 runs (24 atoms): 29 s (2 k-points, bands at 3 k-points, cell with vacuum) and 33 s (12 k-points, bands at 4 k-points) on 32 vCPUs.", "r²SCAN+rVV10+SOC single point with band energies (24 atoms, 4 k-points, bands at 15 k-points, cell with vacuum): 96 s on 16 vCPUs (Intel Xeon).", "Together these used 4.9 vCPU-hours."]}}